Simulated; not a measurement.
{"formula": "HgSb2S4", "space_group": "C2/m", "property": "effective masses", "method": {"name": "r²SCAN+rVV10 without spin–orbit coupling or phonons, as the bare bands' conductivity masses, averaged over each edge's carriers at 300 K", "program": "The DFT code and BoltzTraP2 26.3.1", "known_error": "In our tests against HSE06 with spin–orbit coupling, r²SCAN's mean masses were 8% off for the electrons of 12 semiconductors and 13% off for the holes of nine, which were mostly too light."}, "notes": ["The layers lie in the ab plane.", "A carrier's mass is the harmonic mean over directions.", "The distance to the next band is the least at one k-point, among the states within 0.1 eV of the edge.", "Spin–orbit coupling on its heavy atoms can change the masses markedly.", "Coordinates of k are in the reciprocal axes of the conventional cell.", "The remaining notes are on the crystal's structure and ground state.", "The gap in r²SCAN+rVV10 is typically 20 to 30% too narrow, by our tests."], "structure": {"cell": {"a": 14.534, "b": 3.938, "c": 13.705, "beta": 116.98}, "sites": [["Hg", "2a", 0, 0, 0], ["Hg", "2c", 0, 0, 0.5], ["Sb", "4i", 0.2315, 0, 0.3698], ["Sb", "4i", 0.3462, 0, 0.1307], ["S", "4i", 0.0115, 0, 0.8332], ["S", "4i", 0.1543, 0, 0.6645], ["S", "4i", 0.3071, 0, 0.9354], ["S", "4i", 0.3624, 0, 0.565]], "relaxed_in": "r²SCAN+rVV10", "starting_structure": "a calculated one from the Open Quantum Materials Database"}, "values": {"electron_mass_mₑ": 0.4, "electron_masses_by_direction_mₑ": {"along b": 0.31, "normal to the ab plane": 0.34, "along a": 0.74}, "electron_mass_within_layers_mₑ": 0.44, "electron_density_of_states_mass_mₑ": 0.41, "effective_density_of_conduction_states_at_300_K_per_cm3": 6.6e+18, "conduction_bottom_at": "zone-boundary point k = (1, 0, 0)", "distance_to_the_next_conduction_band_eV": 0.46, "hole_mass_mₑ": 1.2, "hole_masses_by_direction_mₑ": {"at 12° from the normal to the bc plane": 1.1, "along b": 1.1, "at 12° from c": 1.4}, "hole_mass_within_layers_mₑ": 1.2, "hole_density_of_states_mass_mₑ": 3.4, "effective_density_of_valence_states_at_300_K_per_cm3": 1.6e+20, "valence_top_at": "zone-boundary point k = (1, 0, −0.5)", "distance_to_the_next_valence_band_eV": 0.07}, "ground_state": {"method": "r²SCAN+rVV10", "program": "dft", "energy_above_hull_meV_per_atom": 2, "magnetic_order": "none"}, "notes_on_the_results": {"notes": ["The valence band comes within 0.02 eV of its top at the zone-boundary point k = (1, 0, 0) too."]}, "run_times": {"this_property": ["r²SCAN+rVV10 single point with band energies, 5 runs (14 atoms, 36 k-points): from 18 s (bands at 64 k-points) to 40 s (bands at 258 k-points) on 16 vCPUs (Intel Xeon), summing to 2.5 min.", "r²SCAN+rVV10 single point with band energies (14 atoms, 36 k-points, bands at 1 k-point): 13 s on 4 vCPUs (Intel Xeon).", "BoltzTraP2, band interpolation and Boltzmann transport (14 atoms, 5 bands, 554 irreducible k-points): 7 s on 4 vCPUs (AMD EPYC).", "Together these used 41 vCPU-minutes."]}}